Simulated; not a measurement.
{"material": "amorphous SiO₂/largely crystalline HfO₂ with an oxide layer of 50% Ac and 50% P", "family": "dipole layers between amorphous silica and largely crystalline hafnia", "design": {"dopant": "P", "codopant": "Ac", "share": 50}, "added_cations_1e14_per_cm2": {"Ac": 3.63, "P": 3.63}, "method": "Learned potentials made this structure. NEP89 quenched the two films, and PET-MAD relaxed them, and then, with every mass set to 25 u, melted the middle of the stack at 5000 K, held it at 3200 K for 4.5 ps, cooled it to 1400 K in 9 ps and then to 100 K, and relaxed it. r²SCAN at 500 eV (PAW, Γ point, dipole correction) then relaxed it for up to 12 steps, towards 0.12 eV/Å. Atoms tagged 0 stayed where the potentials put them, and those tagged 2 moved as one body. The undoped stacks' and crystalline oxides' values were calculated beforehand in the DFT code, with the same PAW files. A threshold shift is the vacuum step of a blank, which is the same stack with a layer of HfO₂, less this stack's. In trials with P alone, no chain of bonds joined the silica to the hafnia in 3 of 16 cells. The shift of such a cell is that of two separate faces with the oxide between them, and not of a bonded gate stack.", "check_against_measurements": "This method missed its check: for six elements, differences between mean shifts were 0.32 V off, where 0.25 was allowed and predicting no change gives 0.44. That supports a large change's direction, and not its size. The other quantities are unchecked. No measured shift was compared for Ac. No measured shift was compared for P.", "limits": "There is no silicon channel, gate metal or fixed charge, and the layer was put at the interface by hand. The potentials have no explicit long-range electrostatics. PET-MAD's energies favour large dipoles more than r²SCAN's do, so it probably exaggerates differences between layers. The slab's free faces can set its gap. The melt's height is fixed by an assumed volume for each oxide, which the added thickness mostly repeats.", "note": "This is one small glass. Its step scatters from glass to glass by 0.6 to 1.2 V, depending on the layer, so only the mean of many is a prediction. A state's shares are as the DFT code divides it among the atoms, and another division would give other shares.", "zero_of_the_shifts": "The blank only adds HfO₂ to HfO₂, which should shift nothing, yet its vacuum step lies 0.26 ± 0.05 V from that of the stack with no layer, for an unknown cause. So the zero of these shifts is unsure by about that much, and those from the blank were mostly more negative than the measured ones.", "threshold_shift_of_all_cells_V": {"mean": -0.328, "standard_error": 0.091, "cells": 127, "mean_from_the_stack_with_no_layer": -0.067}, "r2SCAN": {"vacuum_step_hafnia_less_silica_eV": -1.989, "slab_gap_eV": 4.267, "highest_filled_state_shares": {"O": 0.94, "Si": 0.04, "Hf": 0.0, "P": 0.0, "Ac": 0.02}, "lowest_empty_state_shares": {"O": 0.4, "Si": 0.0, "Hf": 0.6, "P": 0.0, "Ac": 0.0}, "threshold_shift_V": 0.651, "largest_force_left_eV_per_angstrom": 0.072, "dopants": {"Ac": {"effective_coordination_number": 5.89, "oxygen_bond_angstrom": 2.544, "share_of_its_oxygens_on_Si": 0.44, "share_of_its_oxygens_on_Hf": 0.36}, "P": {"effective_coordination_number": 3.8, "oxygen_bond_angstrom": 1.537, "share_of_its_oxygens_on_Si": 0.07, "share_of_its_oxygens_on_Hf": 0.53}}, "Si_O_Si_bridges": 44, "oxygens_on_one_Si": 8, "O_O_bonds": 0}, "structure_from_the_learned_potentials": {"cell_angstrom": [10.5, 10.5, 31.0], "elements": "O Si O O O O Si O O O Si O O O Si O O Si O Si O Si O O O Si O Si Si O Si Si O O O O Si O O O O O Si O O O O O Si Si Si Si O O O O O O O O Si O O Si Si Si O O Si O Si O Hf O O O Hf Hf Hf O O O Hf Hf O O O Hf Hf O O Hf O O O O Hf O O Hf Hf Hf O O O O O O Hf O Hf O O O O O Hf O Hf Hf O Hf O Hf O O O O O O Hf O Hf O O O O O Hf Hf O O O O O O P P Ac O Ac P O Ac O O O O O Ac O O O P O O O O", "tags": "101011110110010110111010100010111101110000100001001010100100000101101100222222211122122112121111122112221122211121212121212121212211221212111211111111111111111111111111", "positions_angstrom": [[7.131, 3.127, 14.178], [9.276, 6.598, 9.165], [2.11, 8.482, 13.193], [2.996, 5.014, 5.448], [9.161, 2.619, 10.407], [8.67, 8.754, 13.044], [3.737, 4.634, 13.756], [0.154, 0.018, 13.094], [1.563, 6.036, 7.179], [8.875, 6.26, 10.689], [1.674, 9.978, 12.698], [9.256, 2.443, 7.733], [2.486, 1.594, 9.173], [8.183, 0.872, 13.569], [8.118, 1.306, 7.622], [8.697, 0.162, 11.144], [5.918, 7.433, 11.968], [5.619, 5.34, 8.719], [4.0, 1.142, 11.266], [2.964, 0.433, 10.21], [10.258, 2.947, 17.649], [3.418, 9.474, 7.702], [4.931, 5.255, 12.862], [8.483, 7.932, 8.647], [5.345, 1.347, 13.521], [4.455, 5.193, 6.151], [5.246, 6.572, 5.789], [1.819, 4.564, 6.516], [6.891, 1.823, 13.233], [4.248, 5.209, 7.809], [3.898, 1.555, 12.817], [0.186, 3.152, 10.538], [3.337, 6.845, 11.447], [0.637, 6.849, 11.96], [0.328, 7.123, 9.112], [7.274, 5.243, 15.811], [9.028, 10.232, 12.697], [1.086, 2.214, 11.452], [0.644, 3.569, 9.02], [4.739, 2.2, 7.865], [10.146, 8.079, 6.738], [4.772, 8.794, 7.127], [9.839, 5.872, 11.945], [6.522, 4.073, 8.2], [7.016, 1.912, 6.588], [3.622, 9.763, 9.305], [6.17, 6.789, 8.247], [6.938, 2.08, 11.624], [5.922, 2.996, 7.109], [5.887, 7.631, 6.874], [8.002, 1.505, 10.517], [8.675, 8.676, 7.221], [2.637, 0.646, 13.428], [8.685, 10.321, 7.27], [1.875, 10.111, 11.106], [0.257, 4.085, 6.413], [2.465, 3.141, 7.037], [9.026, 5.781, 13.293], [2.119, 8.528, 7.556], [7.323, 1.287, 9.036], [10.026, 3.853, 7.866], [3.101, 0.407, 6.969], [5.366, 3.873, 5.849], [4.89, 6.311, 11.566], [0.922, 7.451, 7.618], [7.609, 3.685, 15.615], [4.024, 4.425, 15.276], [9.201, 5.213, 8.266], [2.128, 6.958, 12.526], [5.288, 5.386, 10.286], [3.167, 1.871, 7.717], [7.318, 8.254, 6.384], [9.704, 2.392, 24.022], [8.349, 9.395, 25.483], [3.098, 5.891, 25.492], [8.348, 5.891, 25.484], [9.716, 5.89, 24.015], [7.047, 4.139, 25.121], [9.716, 9.392, 24.014], [9.513, 5.884, 21.9], [4.724, 2.351, 17.896], [1.696, 5.941, 21.673], [1.802, 7.641, 25.122], [7.053, 7.642, 25.114], [6.877, 7.026, 19.552], [8.29, 0.655, 23.532], [5.899, 2.393, 25.55], [2.945, 0.626, 21.441], [8.141, 7.602, 21.309], [3.04, 4.134, 23.541], [9.414, 4.217, 19.969], [1.794, 0.643, 25.129], [9.204, 2.38, 21.805], [9.559, 7.377, 19.823], [4.244, 6.003, 21.822], [6.177, 4.82, 18.348], [5.482, 9.802, 19.847], [0.646, 2.392, 25.552], [5.569, 4.139, 23.737], [6.37, 2.678, 18.647], [0.094, 2.514, 20.053], [4.464, 5.892, 24.02], [0.32, 4.139, 23.739], [5.908, 5.897, 25.542], [1.548, 2.196, 21.351], [3.972, 0.488, 19.807], [3.052, 7.644, 23.538], [5.568, 0.646, 23.738], [4.452, 2.393, 24.029], [6.952, 9.277, 21.18], [2.851, 4.044, 21.379], [3.992, 4.419, 19.832], [5.909, 9.39, 25.544], [10.275, 0.425, 16.908], [5.579, 7.643, 23.726], [9.556, 0.763, 19.843], [7.047, 0.644, 25.121], [6.555, 3.694, 20.555], [4.463, 9.393, 24.022], [0.296, 5.81, 20.271], [3.09, 2.394, 25.51], [2.871, 7.737, 21.451], [8.291, 4.132, 23.533], [5.619, 5.549, 20.308], [0.657, 5.895, 25.546], [1.763, 9.407, 21.031], [3.098, 9.394, 25.494], [4.034, 2.416, 21.929], [0.32, 0.646, 23.738], [3.039, 0.655, 23.543], [7.43, 6.238, 17.688], [4.241, 9.357, 21.87], [1.795, 4.139, 25.128], [8.34, 2.393, 25.501], [1.805, 7.125, 19.421], [0.331, 7.642, 23.729], [7.39, 2.769, 16.911], [8.304, 7.644, 23.528], [8.246, 0.451, 21.35], [8.167, 4.244, 21.543], [9.375, 9.336, 21.844], [0.656, 9.389, 25.545], [1.413, 4.157, 19.718], [6.994, 5.922, 21.793], [6.16, 9.638, 17.943], [1.348, 1.442, 18.572], [10.136, 4.283, 16.723], [0.66, 1.588, 17.194], [0.215, 9.334, 18.92], [0.977, 4.713, 16.25], [3.237, 4.052, 17.455], [2.993, 7.62, 18.455], [4.075, 7.95, 19.601], [0.783, 2.795, 13.665], [9.337, 3.716, 15.49], [8.25, 8.275, 17.391], [6.755, 1.009, 19.956], [2.394, 5.603, 13.488], [9.376, 5.318, 17.527], [7.191, 7.213, 13.901], [2.451, 8.863, 17.811], [6.945, 9.424, 15.486], [6.114, 7.435, 16.713], [6.872, 8.817, 16.845], [3.472, 6.502, 17.603], [1.546, 2.061, 16.07], [3.33, 3.1, 13.125], [0.036, 4.403, 11.632]]}, "structure_after_r2SCAN": {"cell_angstrom": [10.5, 10.5, 31.0], "elements": "O Si O O O O Si O O O Si O O O Si O O Si O Si O Si O O O Si O Si Si O Si Si O O O O Si O O O O O Si O O O O O Si Si Si Si O O O O O O O O Si O O Si Si Si O O Si O Si O Hf O O O Hf Hf Hf O O O Hf Hf O O O Hf Hf O O Hf O O O O Hf O O Hf Hf Hf O O O O O O Hf O Hf O O O O O Hf O Hf Hf O Hf O Hf O O O O O O Hf O Hf O O O O O Hf Hf O O O O O O P P Ac O Ac P O Ac O O O O O Ac O O O P O O O O", "tags": "101011110110010110111010100010111101110000100001001010100100000101101100222222211122122112121111122112221122211121212121212121212211221212111211111111111111111111111111", "positions_angstrom": [[7.045, 3.03, 14.102], [9.276, 6.598, 9.165], [2.116, 8.466, 13.185], [2.996, 5.014, 5.448], [9.081, 2.717, 10.405], [8.676, 8.69, 12.902], [3.723, 4.6, 13.715], [0.131, -0.025, 13.09], [1.563, 6.036, 7.179], [8.885, 6.24, 10.683], [1.647, 9.952, 12.688], [9.256, 2.443, 7.733], [2.486, 1.594, 9.173], [8.123, 0.768, 13.523], [8.118, 1.306, 7.622], [8.772, 0.208, 11.095], [5.861, 7.456, 11.912], [5.619, 5.34, 8.719], [3.969, 1.123, 11.254], [2.936, 0.419, 10.206], [10.143, 2.768, 17.556], [3.418, 9.474, 7.702], [4.915, 5.251, 12.843], [8.483, 7.932, 8.647], [5.286, 1.244, 13.506], [4.455, 5.193, 6.151], [5.246, 6.572, 5.789], [1.819, 4.564, 6.516], [6.827, 1.705, 13.191], [4.248, 5.209, 7.809], [3.853, 1.52, 12.803], [0.145, 3.151, 10.524], [3.299, 6.809, 11.423], [0.618, 6.848, 11.976], [0.328, 7.123, 9.112], [7.178, 5.099, 15.775], [9.026, 10.184, 12.635], [0.99, 2.141, 11.411], [0.644, 3.569, 9.02], [4.739, 2.2, 7.865], [10.146, 8.079, 6.738], [4.772, 8.794, 7.127], [9.84, 5.848, 11.946], [6.522, 4.073, 8.2], [7.016, 1.912, 6.588], [3.622, 9.763, 9.305], [6.17, 6.789, 8.247], [6.881, 1.994, 11.595], [5.922, 2.996, 7.109], [5.887, 7.631, 6.874], [8.0, 1.52, 10.507], [8.675, 8.676, 7.221], [2.594, 0.629, 13.415], [8.685, 10.321, 7.27], [1.851, 10.086, 11.094], [0.257, 4.085, 6.413], [2.465, 3.141, 7.037], [9.033, 5.703, 13.292], [2.119, 8.528, 7.556], [7.323, 1.287, 9.036], [10.026, 3.853, 7.866], [3.101, 0.407, 6.969], [5.366, 3.873, 5.849], [4.859, 6.305, 11.545], [0.922, 7.451, 7.618], [7.512, 3.546, 15.546], [4.011, 4.315, 15.224], [9.201, 5.213, 8.266], [2.114, 6.938, 12.523], [5.269, 5.365, 10.277], [3.167, 1.871, 7.717], [7.318, 8.254, 6.384], [9.444, 2.137, 23.93], [8.089, 9.141, 25.39], [2.839, 5.637, 25.4], [8.089, 5.637, 25.392], [9.457, 5.636, 23.923], [6.788, 3.885, 25.029], [9.457, 9.138, 23.921], [9.294, 5.626, 21.806], [4.637, 2.083, 17.848], [1.466, 5.709, 21.578], [1.542, 7.387, 25.03], [6.794, 7.388, 25.021], [6.633, 6.851, 19.472], [8.031, 0.401, 23.44], [5.64, 2.139, 25.458], [2.715, 0.353, 21.338], [7.92, 7.365, 21.206], [2.781, 3.88, 23.449], [9.193, 3.949, 19.868], [1.535, 0.389, 25.037], [8.99, 2.126, 21.719], [9.333, 7.12, 19.727], [4.026, 5.751, 21.742], [6.055, 4.614, 18.277], [5.298, 9.576, 19.739], [0.387, 2.137, 25.46], [5.31, 3.885, 23.645], [6.268, 2.458, 18.558], [-0.109, 2.254, 19.941], [4.205, 5.638, 23.928], [0.061, 3.885, 23.647], [5.649, 5.642, 25.45], [1.33, 1.928, 21.245], [3.777, 0.236, 19.73], [2.793, 7.39, 23.446], [5.309, 0.391, 23.645], [4.193, 2.139, 23.937], [6.736, 9.044, 21.095], [2.638, 3.791, 21.271], [3.792, 4.185, 19.746], [5.65, 9.136, 25.451], [10.146, 0.275, 16.729], [5.32, 7.389, 23.634], [9.352, 0.503, 19.735], [6.788, 0.39, 25.029], [6.337, 3.454, 20.477], [4.204, 9.139, 23.929], [0.079, 5.563, 20.165], [2.831, 2.14, 25.418], [2.635, 7.496, 21.343], [8.032, 3.878, 23.441], [5.411, 5.324, 20.213], [0.398, 5.641, 25.454], [1.542, 9.152, 20.934], [2.838, 9.14, 25.402], [3.806, 2.166, 21.846], [0.061, 0.392, 23.646], [2.78, 0.401, 23.451], [7.282, 6.054, 17.618], [4.004, 9.109, 21.802], [1.536, 3.884, 25.036], [8.081, 2.139, 25.409], [1.593, 6.875, 19.297], [0.072, 7.388, 23.637], [7.288, 2.604, 16.82], [8.044, 7.39, 23.436], [8.05, 0.203, 21.251], [7.954, 3.991, 21.443], [9.143, 9.078, 21.768], [0.397, 9.135, 25.453], [1.208, 3.909, 19.651], [6.785, 5.675, 21.688], [6.015, 9.453, 17.855], [1.168, 1.202, 18.488], [10.027, 4.122, 16.66], [0.547, 1.402, 17.088], [-0.036, 9.074, 18.673], [0.865, 4.554, 16.183], [3.129, 3.816, 17.35], [2.796, 7.391, 18.36], [3.858, 7.724, 19.526], [0.745, 2.782, 13.623], [9.232, 3.58, 15.422], [8.158, 8.135, 17.403], [6.572, 0.772, 19.876], [2.39, 5.59, 13.491], [9.275, 5.145, 17.493], [7.17, 7.169, 13.834], [2.262, 8.631, 17.708], [6.962, 9.328, 15.457], [6.069, 7.299, 16.578], [6.81, 8.678, 16.784], [3.336, 6.293, 17.521], [1.485, 1.912, 16.027], [3.307, 3.077, 13.06], [0.078, 4.402, 11.609]]}, "run_times": ["melt and quench of 2 cells with the learned potential PET-MAD, 64 runs (168 atoms): 2,144 to 7,727 s each on 4 vCPUs (AMD EPYC, Intel Xeon).", "r²SCAN relaxation, 127 runs (168 atoms): 392 to 2,006 s each on 16 vCPUs (AMD EPYC, Intel Xeon).", "HSE06 single point, 4 runs (168 atoms): 931 to 1,715 s each on 16 vCPUs (AMD EPYC, Intel Xeon)."]}